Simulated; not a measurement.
{"formula": "CrCl2", "space_group": "Pnnm", "property": "dielectric response", "method": {"name": "r²SCAN+U (U = 1 eV on Cr) finite displacements for the vibrations and the Born charges, by forces and Berry phases, and HSE06 perturbation theory for the electronic permittivity, at 0 K, in its magnetic order and averaged over that order's domains", "program": "dft", "known_error": "In our tests of this method on magnetic insulators in which HSE06 gave a value, most of them with a U, the electronic permittivity was typically 5% from the measured one (12 crystals, whose mean errors reached 10%), and the static one typically 7% (15, many measured at room temperature, whose mean errors reached 21%)."}, "notes": ["Perturbation theory here doesn't take r²SCAN with spin, so the electronic permittivity is HSE06's, on the same structure.", "The indices and the reflectance, at normal incidence, hold well below the gap and above the vibrations, and the polarisability is by Clausius and Mossotti's relation. A single permittivity is a mean over directions, and the single index and the reflectance follow from the mean electronic permittivity. The principal indices are listed lowest first, and the birefringence is their spread.", "Tensors have x along a and y in the plane of a and b, and a Born tensor is that of the atom at its site's listed position, with a row for each direction of the field.", "The listed frequencies are harmonic, at Γ and transverse, with each degenerate set given once. Stability away from Γ wasn't calculated.", "The remaining notes are on the crystal's structure and ground state.", "In our tests on five chlorides and bromides, the gap in r²SCAN with a U was up to 1.5 eV too narrow.", "r²SCAN+U can choose the wrong magnetic order, or give one to a crystal that really has none."], "caution": "The crystal's structure or ground state is in some doubt; see the notes after the results.", "structure": {"cell": {"a": 6.046, "b": 6.71, "c": 3.472}, "sites": [["Cr", "2a", 0, 0, 0], ["Cl", "4g", 0.2765, 0.3607, 0]], "relaxed_in": "r²SCAN+U (U = 1 eV on Cr)", "starting_structure": "a measured one from the Crystallography Open Database"}, "values": {"static_permittivity": 6.51, "electronic_permittivity": 3.28, "ionic_permittivity": 3.23, "refractive_index": 1.81, "principal_refractive_indices": [1.767, 1.771, 1.895], "birefringence": 0.128, "reflectance_below_the_gap": 0.083, "electronic_polarisability_Å3_per_formula_unit": 7.27, "static_permittivity_tensor": [[7.07, 0, 0], [0, 7.18, 0], [0, 0, 5.28]], "electronic_permittivity_tensor": [[3.12, 0, 0], [0, 3.14, 0], [0, 0, 3.59]], "born_charges_e": [{"site": "Cr", "mean": 1.94, "tensor": [[1.66, 0.23, 0], [0.05, 1.59, 0], [0, 0, 2.58]]}, {"site": "Cl", "mean": -0.97, "tensor": [[-0.83, -0.33, 0], [-0.4, -0.8, 0], [0, 0, -1.29]]}], "infrared_active_frequencies_cm-1": [74, 77, 116, 131, 303, 340, 342], "permittivity_that_each_adds": [0.52, 1.07, 0.75, 0.13, 0.56, 0.12, 0.08], "other_optical_frequencies_cm-1": [57, 61, 107, 207, 207, 252, 279, 309], "highest_polar_longitudinal_frequency_cm-1": 367}, "ground_state": {"method": "r²SCAN+U", "program": "dft", "energy_above_hull_meV_per_atom": 0, "magnetic_order": "antiferromagnetic"}, "notes_on_the_results": {"notes": ["Of the 3.23 that the ions add to the mean permittivity, 1.07 comes from the vibration at 77 cm⁻¹ (kinetic energy 83% Cr and 17% Cl), 0.75 from that at 116 cm⁻¹ (50% Cl and 50% Cr) and 0.56 from that at 303 cm⁻¹ (58% Cr and 42% Cl). The lowest vibration that adds 0.1 or more is at 74 cm⁻¹ (50% Cl and 50% Cr), and adds 0.52. The polar vibrations' mean frequency, weighted by what each adds and taken over inverse squares, is 97 cm⁻¹.", "The lowest optical vibration's kinetic energy is 100% Cl, and the highest one's 58% Cr and 42% Cl.", "The structure's symmetry forbids piezoelectricity.", "For comparison, the crystal was relaxed again and calculated wholly in PBEsol, with a U of 2.8 eV on Cr. Its volume there is 2.1% smaller. Its gap on the k-mesh is then 2.04 eV. That gives a mean electronic permittivity of 3.81 and a static one of 7.28, with the lowest vibration at 53 cm⁻¹. That relaxation, and any run in PBEsol with phonons or Berry phases, count in this record's times, but not in its values.", "The remaining notes are on the crystal's structure and ground state.", "The lowest calculated mixture of competing phases rests on the fitted energy of Cr, with which that metal's compounds are usually off by 0.1 eV for each of its atoms, and seldom by over 0.3. Alloys and other metal-rich compounds of Cr are left out in r²SCAN+U, and one of them might lower the mixture.", "In its magnetic order, a distortion strains the crystal by up to 0.6%, which is averaged out in the structure that is given."]}, "run_times": {"this_property": ["r²SCAN+U finite-difference Γ-point phonons with their ground state (12 atoms, 60 k-points, spin-polarised): 71 s on 16 vCPUs (AMD EPYC).", "r²SCAN+U single point with Berry-phase polarisation, 10 runs (12 atoms, 100 k-points, spin-polarised): 9 to 67 s each on 16 vCPUs, summing to 3.4 min.", "HSE06 single point (12 atoms, 16 k-points, spin-polarised): 1.7 min on 16 vCPUs (AMD EPYC).", "HSE06 DFPT permittivity and Born charges with their ground state (12 atoms, 16 k-points, further k-points of its own for the field's response, spin-polarised): 77 s on 32 vCPUs (AMD EPYC).", "PBEsol+U single point, 4 runs (12 atoms, spin-polarised): from 6 s (3×3×3 k-mesh, light settings) to 9 s (36 k-points) on 4 vCPUs (AMD EPYC), summing to 29 s.", "PBEsol+U search for the lowest filling of the orbitals, 2 runs (12 atoms, 12 k-points, spin-polarised, light settings): 4 s each on 4 vCPUs (AMD EPYC).", "PBEsol+U relaxation, 2 runs (12 atoms, spin-polarised): 8 s (150 k-points, 2 steps) and 10 s (36 k-points, 7 steps) on 16 vCPUs (AMD EPYC).", "PBEsol+U single point with band energies, 3 runs (12 atoms, 150 k-points, spin-polarised): from 10 s (bands at 15 k-points) to 16 s (bands at 89 k-points) on 16 vCPUs (AMD EPYC), summing to 38 s.", "PBEsol+U DFPT Γ-point phonons, permittivity and Born charges with their ground state (12 atoms, 60 k-points, further k-points of its own for the field's response, spin-polarised): 33 s on 16 vCPUs (AMD EPYC).", "Together these used 2.8 vCPU-hours."]}}